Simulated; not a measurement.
{"formula": "Fr2PoBr6", "space_group": "Fm-3m", "property": "refractive index and optical absorption", "method": {"name": "r²SCAN with spin–orbit coupling, by independent particles, with the shift that would give HSE06's gap without the coupling, and without excitons, local fields or phonons", "program": "dft", "known_error": "In our tests it missed 15 measured gaps of compounds of Tl, Pb or Bi by 0.4 eV on average, mostly too low, and eight refractive indices were 4% too high."}, "notes": ["Each transition is smeared by 0.1 eV, which limits how well an onset is placed.", "The remaining notes are on the crystal's structure and ground state.", "Nearly all the compounds of Fr and Po from which the hull is built are copies of like elements' compounds, so a missing competing phase is likelier than usual.", "Without spin–orbit coupling, the gap in r²SCAN+rVV10 of a compound of Pb, Bi or Po can be far wider than the real one, as it is in PbTe and Bi₂Te₃.", "With spin–orbit coupling a gap in r²SCAN+rVV10 is usually too narrow, so it needn't be nearer the real one than the gap without."], "caution": "Some of these results are doubtful; see the notes after them.", "structure": {"cell": {"a": 11.044}, "sites": [["Fr", "8c", 0.25, 0.25, 0.25], ["Po", "4a", 0, 0, 0], ["Br", "24e", 0.251, 0, 0]], "relaxed_in": "r²SCAN+rVV10", "starting_structure": "a guess, made by putting other elements into another crystal's structure, with its cell estimated from like compounds, by learned potentials and a fit to DFT's volumes"}, "values": {"refractive_index_at_long_wavelengths": 2.17, "electronic_permittivity": 4.73, "refractive_index_at_589_nm": 2.45, "abbe_number": null, "onset_of_direct_absorption_at_1_per_μm_eV": 2.58, "onset_above_band_gap_eV": 0.16, "onset_of_direct_absorption_at_10_per_μm_eV": 2.68, "direct_absorption_at_589_nm_per_μm": 0, "efficiency_of_an_ideal_solar_cell_0.5_μm_thick_by_direct_absorption_percent": 10.3}, "ground_state": {"method": "r²SCAN+rVV10", "program": "dft", "energy_above_hull_meV_per_atom": 0, "magnetic_order": "none"}, "notes_on_the_results": {"notes": ["Every transition is moved up by 0.42 eV, which without the coupling would make the least direct gap 3.47 eV, as in HSE06. The coupling narrows r²SCAN's least direct gap by 0.92 eV, to 2.14 eV, which the shift makes 2.56 eV. It narrows r²SCAN's band gap by 0.79 eV, and the same change turns the 3.21 eV in HSE06 into 2.42 eV.", "Up to 10 eV, the mean ε₂, smoothed by 0.1 eV, has peaks of 7.4 at 2.8 eV, 3.7 at 3.6 eV, 4.3 at 4.6 eV and 4.7 at 8.9 eV.", "The index rises by 0.5702 from 656 to 486 nm, for an Abbe number of 2.5, which doesn't count, since the crystal absorbs at or near those wavelengths.", "Sunlight (AM1.5G) offers 7.3 mA/cm² above the band gap of 2.42 eV, of which a film 500 nm thick on a mirror, with no reflection at its front, absorbs 5.3 by direct transitions. With only the radiative loss of a perfect absorber with that gap, a film's efficiency would be 10.3%.", "Without the coupling, by the same functional and shift, absorption would reach 1 per μm at 3.47 eV, which is 0.26 eV above its band gap of 3.21 eV; the index at 589 nm would be 2.24; the Abbe number would be 10.4; a film's efficiency would be 1.3%."]}, "run_times": {"this_property": ["r²SCAN single point, 2 runs (9 atoms): 5 s (3×3×3 k-mesh) and 6 s (5×5×5 k-mesh) on 4 vCPUs (Intel Xeon).", "r²SCAN single point with band energies, 2 runs (9 atoms, 3×3×3 k-mesh): 8 s (bands at 13 k-points) and 10 s (bands at 22 k-points) on 4 vCPUs (Intel Xeon).", "HSE06 single point with band energies (9 atoms, 3×3×3 k-mesh, bands at 3 k-points): 29 s on 16 vCPUs (Intel Xeon).", "r²SCAN+SOC single point with band energies (9 atoms, 3×3×3 k-mesh, with a search for the band edges over many further k-points): 41 s on 16 vCPUs (AMD EPYC).", "r²SCAN+SOC single point with independent-particle optics (9 atoms, 4×4×4 k-mesh, 24×24×24 k-mesh for the optics, 116 empty bands): 28 min on 32 vCPUs (Intel Xeon).", "r²SCAN single point with independent-particle optics (9 atoms, 4×4×4 k-mesh, 24×24×24 k-mesh for the optics, 58 empty bands): 4.7 min on 16 vCPUs (Intel Xeon).", "r²SCAN single point with independent-particle optics (9 atoms, 4×4×4 k-mesh, 58 empty bands, k·p interpolation between the k-points): 62 s on 4 vCPUs (Intel Xeon).", "Together these used 17 vCPU-hours."]}}